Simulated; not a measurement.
{"conductor": "Au (fcc)", "space_group": "Fm-3m (225)", "shape": "a free-standing (111) film", "atoms_in_the_bare_cut's_repeat": "Au3", "nominal_thickness_nm_at_r²SCAN's_lattice": 0.71, "series": ["The (111) films of Au (fcc)", "Conductors' bare films of about 0.7 nm in thickness"], "about": "The ballistic conductance counts the channels that are open along the current, with the atoms at rest. It's the most that this perfect periodic structure could pass, with ideal contacts, and isn't a resistivity: a real line conducts far less once it's longer than a mean free path, and roughness can scatter its surface's states most.", "method": "Plane-wave PAW DFT in VASP, in r²SCAN, PBEsol, RPBE and PBEsol+SOC, at 450 eV, with the datasets Au, about 15 Å of vacuum and no dipole correction. The structure is r²SCAN's, and in PBEsol and RPBE it's scaled evenly to that method's own bulk volume, without being relaxed again. PBEsol+SOC adds spin–orbit coupling to PBEsol's converged potential, without further self-consistency. The self-consistent run, which gives the work function, has a Gaussian smearing of 0.06 eV, and k-points that span 96 Å or more. In its fixed potential we took the bands and their slopes at 324 k-points in r²SCAN, on a mesh that is 2 times as fine near the Fermi level. Our own script then continued each level linearly across its cell of that mesh, found the chemical potential at 300 K, and averaged the number of open channels over the electrons' energies. The bulk's values are calculated likewise, along the same direction. The nominal thickness is that of a layer that holds the conductor's atoms at the bulk's mean volume for an atom. The excess energy is at 0 K, over as much of the bulk crystal as its atoms make. 1 fΩ m² is 10⁻¹⁵ Ω m², and one quantum is 77.5 µS.", "structure_found_by": "It's a flat cut through the crystal. It keeps r²SCAN's bulk lattice along its plane, in the shortest repeat. PBEsol relaxed all its atoms, both as cut and from a shaken start with no symmetry. The shaken one ended no lower, to within 4 meV, so r²SCAN then relaxed the other. Longer repeats and other packings weren't searched, so it needn't be the lowest form, and a real film might reconstruct or break up. r²SCAN's relaxation has 0.1 eV of smearing, and k-points that span 40 Å or more. With those it also tried a start with parallel moments and one with mixed signs. No moment of 0.1 μB stayed that lowers the cell by 3 meV, so the final runs start with no spin.", "tests": "Our sums gave free electrons' exact conductance within 1% in one, two and three dimensions, but they can miscount at a node or a small gap, usually upwards, unless the mesh there is very fine. Several metals' bulk conductances are within about 1% of those that a second code, our DFT code, gave by another method, and CoSi's and CuAl2's within 3%. A finer mesh moved most tested bulks' by at most about 1%. In seven films, of Cu, Ru, Mo, NiAl, MoP, CoSi and NbAs, a cutoff of 600 eV, 5 Å more vacuum, denser k-points or a finer mesh for the bands moved r²SCAN's conductance by at most 1.1%, its excess energy by 0.4% and its work function by 0.03 eV (0.7%). ", "lab_check": "The conductance hasn't been checked against measurements. The work functions missed our check, on 24 clean faces of ten elements, in films of 1.5 nm or more, against Derry, Kern and Worth's recommended values (as arXiv:1902.07811 quotes them). On average r²SCAN's were 0.28 eV (5.9%) off, PBEsol's 0.20 eV (4.2%) and RPBE's 0.41 eV (8.7%), mostly too low, where our mark was 5%. Their changes between faces were 38 to 43% off, against a mark of 35%, though about 89% had the right sign.", "results": {"r²SCAN": {"ballistic_conductance_along": {"[10-1]": {"in_quanta_of_2e2_over_h_per_nm_of_width": 8.92, "per_area_of_the_cross_section_per_fOhm_m2": 0.967, "the_bulk's_per_fOhm_m2": 0.902, "over_the_bulk's": 1.07, "quanta_with_the_chemical_potential_shifted_by_eV": {"-0.2": 8.2, "-0.1": 8.72, "+0.1": 9.04, "+0.2": 8.96}, "conductivity_over_the_bulk's_if_all_states_had_one_lifetime": 1.06}, "[1-21]": {"in_quanta_of_2e2_over_h_per_nm_of_width": 8.29, "per_area_of_the_cross_section_per_fOhm_m2": 0.898, "the_bulk's_per_fOhm_m2": 0.865, "over_the_bulk's": 1.04, "quanta_with_the_chemical_potential_shifted_by_eV": {"-0.2": 7.6, "-0.1": 8.09, "+0.1": 8.4, "+0.2": 8.33}, "conductivity_over_the_bulk's_if_all_states_had_one_lifetime": 1.06}}, "density_of_states_at_the_chemical_potential_per_eV_and_atom_of_the_conductor": 0.305, "the_bulk's_density_of_states": 0.27, "work_function_eV": 5.27, "excess_energy_eV_per_atom": 0.27, "excess_energy_per_nominal_surface_J_m2": 0.88}, "PBEsol": {"lengths_scaled_by": 0.9891, "ballistic_conductance_along": {"[10-1]": {"in_quanta_of_2e2_over_h_per_nm_of_width": 9.1, "per_area_of_the_cross_section_per_fOhm_m2": 0.998, "the_bulk's_per_fOhm_m2": 0.918, "over_the_bulk's": 1.09, "quanta_with_the_chemical_potential_shifted_by_eV": {"-0.2": 8.44, "-0.1": 8.9, "+0.1": 9.19, "+0.2": 9.16}, "conductivity_over_the_bulk's_if_all_states_had_one_lifetime": 1.06}, "[1-21]": {"in_quanta_of_2e2_over_h_per_nm_of_width": 8.39, "per_area_of_the_cross_section_per_fOhm_m2": 0.919, "the_bulk's_per_fOhm_m2": 0.883, "over_the_bulk's": 1.04, "quanta_with_the_chemical_potential_shifted_by_eV": {"-0.2": 7.79, "-0.1": 8.2, "+0.1": 8.44, "+0.2": 8.38}, "conductivity_over_the_bulk's_if_all_states_had_one_lifetime": 1.06}}, "density_of_states_at_the_chemical_potential_per_eV_and_atom_of_the_conductor": 0.323, "the_bulk's_density_of_states": 0.284, "work_function_eV": 5.34, "excess_energy_eV_per_atom": 0.298, "excess_energy_per_nominal_surface_J_m2": 0.99}, "RPBE": {"lengths_scaled_by": 1.0173, "ballistic_conductance_along": {"[10-1]": {"in_quanta_of_2e2_over_h_per_nm_of_width": 8.74, "per_area_of_the_cross_section_per_fOhm_m2": 0.931, "the_bulk's_per_fOhm_m2": 0.873, "over_the_bulk's": 1.07, "quanta_with_the_chemical_potential_shifted_by_eV": {"-0.2": 8.07, "-0.1": 8.56, "+0.1": 8.86, "+0.2": 8.61}, "conductivity_over_the_bulk's_if_all_states_had_one_lifetime": 1.06}, "[1-21]": {"in_quanta_of_2e2_over_h_per_nm_of_width": 8.14, "per_area_of_the_cross_section_per_fOhm_m2": 0.868, "the_bulk's_per_fOhm_m2": 0.836, "over_the_bulk's": 1.04, "quanta_with_the_chemical_potential_shifted_by_eV": {"-0.2": 7.51, "-0.1": 7.96, "+0.1": 8.26, "+0.2": 8.04}, "conductivity_over_the_bulk's_if_all_states_had_one_lifetime": 1.06}}, "density_of_states_at_the_chemical_potential_per_eV_and_atom_of_the_conductor": 0.333, "the_bulk's_density_of_states": 0.295, "work_function_eV": 5.09, "excess_energy_eV_per_atom": 0.168, "excess_energy_per_nominal_surface_J_m2": 0.53}, "PBEsol+SOC": {"lengths_scaled_by": 0.9891, "ballistic_conductance_along": {"[10-1]": {"in_quanta_of_2e2_over_h_per_nm_of_width": 9.14, "per_area_of_the_cross_section_per_fOhm_m2": 1.0, "the_bulk's_per_fOhm_m2": 0.917, "over_the_bulk's": 1.09, "quanta_with_the_chemical_potential_shifted_by_eV": {"-0.2": 8.52, "-0.1": 8.94, "+0.1": 9.31, "+0.2": 9.25}, "conductivity_over_the_bulk's_if_all_states_had_one_lifetime": 1.06}, "[1-21]": {"in_quanta_of_2e2_over_h_per_nm_of_width": 8.4, "per_area_of_the_cross_section_per_fOhm_m2": 0.92, "the_bulk's_per_fOhm_m2": 0.884, "over_the_bulk's": 1.04, "quanta_with_the_chemical_potential_shifted_by_eV": {"-0.2": 7.84, "-0.1": 8.22, "+0.1": 8.5, "+0.2": 8.43}, "conductivity_over_the_bulk's_if_all_states_had_one_lifetime": 1.06}}, "density_of_states_at_the_chemical_potential_per_eV_and_atom_of_the_conductor": 0.346, "the_bulk's_density_of_states": 0.3}}, "agreement_on_the_conductance_per_area": {"[10-1]": {"range_across_methods_as_percent_of_their_mean": 7, "it_is": "above the bulk's in every method"}, "[1-21]": {"range_across_methods_as_percent_of_their_mean": 6, "it_is": "above the bulk's in every method"}}, "inside_the_film": {"about": "In r²SCAN. The shares of the conductance along [10-1] weigh each state by its projections on the atoms' spheres, which favour d orbitals.", "layers": 3, "spacings_of_the_top_layers_in_the_bulk_and_here_A": [[2.383, 2.399], [2.383, 2.399]], "percent_of_the_conductance_by_layer_from_the_top": [["Au", 34.9], ["Au", 30.1], ["Au", 34.9]]}, "structure_in_r²SCAN": {"repeat_A": [[2.9184, 0.0, 0.0], [1.4592, 2.5274, 0.0]], "currents'_directions": {"[10-1]": [1.0, 0.0, 0.0], "[1-21]": [0.0, -1.0, 0.0]}, "atoms_A": [["Au", 2.918, 1.685, 7.501], ["Au", 1.459, 0.842, 9.9], ["Au", 0.0, 0.0, 12.299]]}, "run_times": ["r²SCAN relaxation of a bulk crystal, in VASP, 2 runs (1 atoms): 11 to 29 s each on 16 vCPUs (AMD EPYC, Intel Xeon).", "r²SCAN bands of a bulk crystal, in VASP (1 atoms): 140 s on 16 vCPUs (AMD EPYC).", "PBEsol relaxation of a bulk crystal, in VASP, 2 runs (1 atoms): 5 to 12 s each on 16 vCPUs (AMD EPYC).", "PBEsol bands of a bulk crystal, in VASP (1 atoms): 50 s on 16 vCPUs (AMD EPYC).", "RPBE relaxation of a bulk crystal, in VASP, 2 runs (1 atoms): 8 to 11 s each on 16 vCPUs (AMD EPYC).", "RPBE bands of a bulk crystal, in VASP (1 atoms): 76 s on 16 vCPUs (Intel Xeon).", "PBEsol bands with spin–orbit coupling of a bulk crystal, in VASP (1 atoms): 169 s on 16 vCPUs (Intel Xeon).", "PBEsol relaxation of a film, in VASP, 2 runs (3 atoms): 23 to 73 s each on 16 vCPUs (AMD EPYC).", "r²SCAN relaxation of a film, in VASP (3 atoms): 98 s on 16 vCPUs (AMD EPYC).", "r²SCAN single point of a film, in VASP, 2 runs (3 atoms): 82 to 110 s each on 16 vCPUs (AMD EPYC, Intel Xeon).", "r²SCAN bands of a film, in VASP (3 atoms): 349 s on 16 vCPUs (Intel Xeon).", "r²SCAN single point of a bulk crystal, in VASP (1 atoms): 215 s on 16 vCPUs (AMD EPYC).", "PBEsol bands of a film, in VASP (3 atoms): 210 s on 16 vCPUs (Intel Xeon).", "PBEsol single point of a bulk crystal, in VASP (1 atoms): 62 s on 16 vCPUs (AMD EPYC).", "RPBE bands of a film, in VASP (3 atoms): 126 s on 16 vCPUs (Intel Xeon).", "RPBE single point of a bulk crystal, in VASP (1 atoms): 89 s on 16 vCPUs (AMD EPYC).", "PBEsol bands with spin–orbit coupling of a film, in VASP (3 atoms): 511 s on 16 vCPUs (Intel Xeon)."]}